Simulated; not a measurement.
{"formula": "Hf6TaIn5", "space_group": "Cmmm", "property": "relaxed structure and formation energy", "method": {"name": "r²SCAN", "program": "dft", "known_error": "On alloys and other crystals with few anions or none in our tests, it missed measured formation enthalpies by 0.05 eV per atom and volumes by 1.5% on average. Its competing phases and elements may have used any of our builds. Put on one zero, their energies agreed within 0.13 meV per atom in nine of ten, but about one magnetic run in fifty ended in another state."}, "notes": ["A learned potential took the relaxation's first steps, and DFT finished it. No distortion of lower symmetry was looked for, except any that an order of spins or orbitals brings, so the crystal may be unstable against one.", "The values with spin–orbit coupling rest on a further run, with no atom moved. All the others leave it out.", "The hull is built from a list of measured and predicted phases of these elements, in the same method. Most of those were relaxed by a learned potential and then loosely by DFT, which in a few left the potential's cell as it was.", "In our tests the cohesive energies of 22 transition metals missed by 0.4 eV per atom on average, and a compound carries its elements' errors in proportion.", "The states at the Fermi level are averaged over about 0.1 eV.", "A label such as Hf1 counts that element's sites, in the structure's order.", "The formation energy is relative to hcp Hf, bcc Ta and tetragonal In.", "Our list of phases has no other structure of this formula, so none was compared."], "structure": {"cell": {"a": 4.406, "b": 13.556, "c": 8.505}, "sites": [["Hf", "4k", 0, 0, 0.2392], ["Hf", "8n", 0, 0.3355, 0.2414], ["Ta", "2b", 0.5, 0, 0], ["In", "2c", 0.5, 0, 0.5], ["In", "4i", 0, 0.162, 0], ["In", "4j", 0, 0.168, 0.5]], "relaxed_in": "r²SCAN", "before_relaxation": {"source": "a calculated one from the Alexandria database", "space_group": "Cmmm", "cell": {"a": 4.383, "b": 13.577, "c": 8.655}, "sites": [["Hf", "4k", 0, 0, 0.2364], ["Hf", "8n", 0, 0.3361, 0.2414], ["Ta", "2b", 0.5, 0, 0], ["In", "2c", 0.5, 0, 0.5], ["In", "4i", 0, 0.1633, 0], ["In", "4j", 0, 0.1674, 0.5]]}}, "values": {"formation_energy_eV_per_atom": -0.199, "energy_above_hull_meV_per_atom": 28, "cohesive_energy_eV_per_atom": 5.04, "band_gap_eV": 0.0, "states_at_fermi_level_per_eV_per_atom": 0.58, "unenhanced_sommerfeld_coefficient_mJ_per_K2_per_mol_of_atoms": 1.38, "density_g_per_cm3": 11.94, "volume_Å3_per_atom": 21.17, "magnetic_order": "none", "formation_energy_with_spin_orbit_eV_per_atom": -0.202, "band_gap_with_spin_orbit_eV": 0.0, "states_at_fermi_level_with_spin_orbit_per_eV_per_atom": 0.6, "dimensions_of_bonding": 3, "is_polar": false, "nearest_neighbours_Å": {"Hf–In": 2.99, "Hf–Ta": 3.0}, "neighbours": {"Hf1": "6 In (2 at 2.99, 2 at 3.13 and 2 at 3.18 Å), 2 Ta at 3.00 Å and 4 Hf at 3.13 Å [cuboctahedron]", "Hf2": "7 In at 3.01 to 3.16 Å, 1 Ta at 3.03 Å and 4 Hf (2 at 3.13 and 2 at 3.20 Å) [cuboctahedron]", "Ta": "8 Hf (4 at 3.00 and 4 at 3.03 Å) and 4 In at 3.11 Å [cuboctahedron]", "In1": "8 Hf at 3.13 Å and 4 In at 3.17 Å [cuboctahedron]", "In2": "8 Hf (2 at 2.99, 4 at 3.01 and 2 at 3.12 Å), 2 Ta at 3.11 Å and 2 In at 3.25 Å [cuboctahedron]", "In3": "8 Hf (4 at 3.11, 2 at 3.16 and 2 at 3.18 Å) and 4 In (2 at 3.13 and 2 at 3.17 Å) [cuboctahedron]"}, "lowest_mixture_of_other_formulas": [{"formula": "HfIn", "space_group": "P4/mmm", "share_of_atoms": 0.583, "formation_energy_eV_per_atom": -0.257, "structure_is_by_analogy": true}, {"formula": "Hf5In3", "space_group": "P4/mmm", "share_of_atoms": 0.333, "formation_energy_eV_per_atom": -0.231, "structure_is_from": "Alexandria"}, {"formula": "Ta", "space_group": "P-42_1m", "share_of_atoms": 0.083, "formation_energy_eV_per_atom": -0.01, "lies_below_the_elements_reference": true, "structure_is_from": "the Materials Project"}], "energy_above_that_mixture_meV_per_atom": 28}, "notes_on_the_results": {"notes": ["No lower state came from starting with parallel or opposed spins."]}, "run_times": {"relaxation_and_ground_state": ["The learned potential PET-MAD, first guess at the structure, which DFT may not use (12 atoms): 9 s on 4 vCPUs (AMD EPYC).", "r²SCAN single point, 8 runs (12 atoms): from 23 s (144 k-points, light settings) to 71 s (144 k-points, spin-polarised, light settings) on 4 vCPUs (Intel Xeon), summing to 7.0 min.", "r²SCAN single point, 3 runs: from 21 s (24 atoms, 72 k-points, spin-polarised, light settings) to 24 s (12 atoms, 400 k-points) on 16 vCPUs, summing to 68 s.", "r²SCAN relaxation (12 atoms, 144 k-points, 7 steps): 28 s on 16 vCPUs (Intel Xeon).", "r²SCAN single point with band energies (12 atoms, 162 k-points, bands at 168 k-points): 14 s on 16 vCPUs (AMD EPYC).", "r²SCAN single point with density of states (12 atoms, 96 k-points, 768-point k-mesh for the density of states): 12 s on 16 vCPUs (AMD EPYC).", "r²SCAN+SOC single point with density of states (12 atoms, 96 k-points, 768-point k-mesh for the density of states): 86 s on 16 vCPUs (Intel Xeon).", "Together these used 84 vCPU-minutes."]}}